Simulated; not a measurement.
{"formula": "Cu2Au2Zn3", "space_group": "R-3m", "property": "plasma frequency and Fermi velocity", "method": {"name": "r²SCAN", "program": "The DFT code and BoltzTraP2 26.3.1", "known_error": "In our tests on 28 metals, its plasma frequencies missed the measured ones by 13% in the median and were mostly too high, most of all in the magnets Fe and FeSn, at 1.7 and 2.6 times the measured."}, "notes": ["BoltzTraP2 interpolated the bands from 264 irreducible k-points. The sums over the Fermi surface are at 300 K, without spin–orbit coupling. The plasma frequency is Drude's, unscreened. All electrons are taken to have one mean free path λ, which isn't calculated. Correlations that make electrons heavier are left out."], "structure": {"cell": {"a": 4.343, "c": 18.403}, "sites": [["Cu", "6c", 0, 0, 0.1411], ["Au", "6c", 0, 0, 0.4227], ["Zn", "3a", 0, 0, 0], ["Zn", "6c", 0, 0, 0.2773]], "relaxed_in": "r²SCAN", "starting_structure": "a calculated one from the Alexandria database"}, "values": {"plasma_frequency_eV": 8.76, "rms_fermi_velocity_1e5_m_per_s": 13.1, "resistivity_times_mean_free_path_1e-16_ohm_m2": 8.45, "lowest_plasma_frequency_eV": 8.47, "highest_plasma_frequency_eV": 8.91, "resistivity_times_mean_free_path_along_best_axis_1e-16_ohm_m2": 8.09, "resistivity_times_mean_free_path_along_worst_axis_1e-16_ohm_m2": 9.29}, "ground_state": {"method": "r²SCAN", "program": "dft", "energy_above_hull_meV_per_atom": 71, "magnetic_order": "none"}, "notes_on_the_results": {"notes": ["The plasma frequency is 8.91 eV in the ab plane and 8.47 along c, with a root mean square of 8.76. On their own k-mesh, these sums have 0.25 states per eV and atom at the Fermi level.", "The resistivity times λ is 8.09 × 10⁻¹⁶ Ω m² in the ab plane and 9.29 along c, with a harmonic mean of 8.45."]}, "run_times": {"this_property": ["r²SCAN single point with band energies, 2 runs (7 atoms, 500 k-points): 14 s (bands at 98 k-points) and 14 s (bands at 264 k-points) on 4 vCPUs (AMD EPYC).", "r²SCAN single point with band energies (7 atoms, 500 k-points, bands at 320 k-points): 12 s on 16 vCPUs (AMD EPYC).", "BoltzTraP2, band interpolation and Boltzmann transport, 2 runs (7 atoms, 5 bands): 8 s (98 irreducible k-points) and 8 s (264 irreducible k-points) on 4 vCPUs (AMD EPYC).", "Together these used 6.1 vCPU-minutes."]}}